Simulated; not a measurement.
{"material": "amorphous SiO₂/largely crystalline HfO₂ with an oxide layer of 75% Ga and 25% Tl", "family": "dipole layers between amorphous silica and largely crystalline hafnia", "design": {"dopant": "Tl", "codopant": "Ga", "share": 75}, "added_cations_1e14_per_cm2": {"Ga": 5.44, "Tl": 1.81}, "method": "Learned potentials made this structure. NEP89 quenched the two films, and PET-MAD relaxed them, and then, with every mass set to 25 u, melted the middle of the stack at 5000 K, held it at 3200 K for 4.5 ps, cooled it to 1400 K in 9 ps and then to 100 K, and relaxed it. r²SCAN at 500 eV (PAW, Γ point, dipole correction) then relaxed it for up to 12 steps, towards 0.12 eV/Å. Atoms tagged 0 stayed where the potentials put them, and those tagged 2 moved as one body. The undoped stacks' and crystalline oxides' values were calculated beforehand in the DFT code, with the same PAW files. A threshold shift is the vacuum step of a blank, which is the same stack with a layer of HfO₂, less this stack's.", "check_against_measurements": "This method missed its check: for six elements, differences between mean shifts were 0.32 V off, where 0.25 was allowed and predicting no change gives 0.44. That supports a large change's direction, and not its size. The other quantities are unchecked. No measured shift was compared for Ga. No measured shift was compared for Tl.", "limits": "There is no silicon channel, gate metal or fixed charge, and the layer was put at the interface by hand. The potentials have no explicit long-range electrostatics. PET-MAD's energies favour large dipoles more than r²SCAN's do, so it probably exaggerates differences between layers. The slab's free faces can set its gap. The melt's height is fixed by an assumed volume for each oxide, which the added thickness mostly repeats.", "note": "This is one small glass. Its step scatters from glass to glass by 0.6 to 1.2 V, depending on the layer, so only the mean of many is a prediction. A state's shares are as the DFT code divides it among the atoms, and another division would give other shares.", "zero_of_the_shifts": "The blank only adds HfO₂ to HfO₂, which should shift nothing, yet its vacuum step lies 0.26 ± 0.05 V from that of the stack with no layer, for an unknown cause. So the zero of these shifts is unsure by about that much, and those from the blank were mostly more negative than the measured ones.", "threshold_shift_of_all_cells_V": {"mean": -0.435, "standard_error": 0.077, "cells": 125, "mean_from_the_stack_with_no_layer": -0.174}, "r2SCAN": {"vacuum_step_hafnia_less_silica_eV": -0.546, "slab_gap_eV": 4.013, "highest_filled_state_shares": {"O": 0.62, "Si": 0.0, "Hf": 0.03, "Ga": 0.02, "Tl": 0.33}, "lowest_empty_state_shares": {"O": 0.47, "Si": 0.03, "Hf": 0.18, "Ga": 0.13, "Tl": 0.19}, "threshold_shift_V": -1.003, "largest_force_left_eV_per_angstrom": 0.112, "dopants": {"Ga": {"effective_coordination_number": 4.02, "oxygen_bond_angstrom": 1.844, "share_of_its_oxygens_on_Si": 0.38, "share_of_its_oxygens_on_Hf": 0.57}, "Tl": {"effective_coordination_number": 5.27, "oxygen_bond_angstrom": 2.765, "share_of_its_oxygens_on_Si": 0.36, "share_of_its_oxygens_on_Hf": 0.45}}, "Si_O_Si_bridges": 44, "oxygens_on_one_Si": 8, "O_O_bonds": 0}, "structure_from_the_learned_potentials": {"cell_angstrom": [10.5, 10.5, 29.0], "elements": "O O Si O O O O O O O Si O O O Si Si O O Si Si O O Si Si O O Si O Si Si O Si Si Si Si Si O Si Si O Si O Si O O O O O Si O O O O O O Si O O O O O O O Si O O Si O O O O O Hf O O Hf O O O O O Hf Hf Hf O Hf O O O O Hf O O O Hf O O Hf Hf O O O O O O O Hf O O O Hf Hf Hf O O O O O O O O Hf O O O Hf Hf Hf O Hf O Hf O O Hf O O O O Hf Hf Hf O O Ga Tl Ga Ga O O Ga Ga Ga O O O Tl O O O O O", "tags": "010111010010110100001001011111000111000000000101000011110111110111111000211212212211112222212211112211211212211121122121221121121222211211221221111111111111111111", "positions_angstrom": [[8.918, 8.432, 8.48], [3.16, 10.346, 12.457], [9.775, 1.052, 7.247], [7.901, 10.252, 10.167], [8.81, 8.138, 11.125], [5.536, 0.36, 11.19], [4.837, 8.443, 8.078], [9.735, 6.68, 12.958], [6.283, 1.078, 8.694], [0.777, 1.049, 6.659], [6.229, 6.402, 14.032], [5.702, 6.305, 5.65], [0.058, 10.082, 10.575], [5.016, 6.56, 10.073], [7.134, 6.383, 6.522], [10.098, 10.38, 14.207], [3.78, 4.45, 5.395], [2.109, 9.531, 5.534], [1.842, 8.138, 6.376], [5.511, 2.351, 8.049], [6.798, 4.957, 14.57], [2.535, 3.349, 7.349], [4.111, 5.93, 6.046], [8.726, 3.289, 10.504], [6.579, 3.515, 7.826], [9.877, 1.226, 13.315], [0.395, 1.192, 10.102], [4.688, 8.362, 11.877], [8.729, 7.901, 12.732], [9.15, 9.244, 9.986], [4.159, 5.885, 7.67], [8.142, 3.76, 7.548], [2.794, 3.078, 8.918], [2.786, 10.381, 14.066], [2.21, 4.779, 11.379], [9.867, 5.168, 12.483], [8.94, 2.442, 6.947], [2.239, 0.499, 6.232], [9.228, 8.556, 6.89], [8.087, 7.658, 6.12], [5.133, 6.892, 8.513], [8.111, 5.044, 6.523], [3.501, 2.99, 6.084], [4.367, 2.756, 9.117], [4.866, 2.257, 6.574], [10.085, 2.423, 10.838], [2.849, 6.98, 5.727], [0.637, 5.077, 11.514], [3.508, 9.333, 8.408], [3.264, 0.193, 7.514], [6.653, 6.576, 8.065], [2.259, 8.384, 7.945], [7.316, 7.43, 13.368], [2.635, 3.585, 12.376], [2.992, 6.186, 11.66], [4.246, 9.845, 11.389], [0.204, 7.961, 6.432], [2.468, 4.365, 9.827], [7.414, 2.298, 10.707], [5.34, 5.965, 12.704], [6.6, 9.66, 15.34], [1.186, 10.08, 14.281], [8.663, 4.085, 9.059], [6.771, 0.858, 10.227], [3.497, 9.723, 9.956], [8.643, 4.435, 11.668], [4.492, 6.781, 11.585], [1.832, 1.824, 9.581], [9.994, 4.45, 13.92], [9.102, 10.183, 6.638], [2.8, 1.732, 5.302], [9.939, 0.973, 8.867], [10.37, 8.06, 23.272], [6.924, 7.64, 19.338], [5.131, 10.317, 19.993], [6.87, 2.813, 23.274], [1.682, 5.329, 20.007], [1.623, 4.106, 23.646], [3.37, 1.337, 21.884], [3.704, 5.481, 17.974], [10.369, 9.312, 21.688], [3.37, 2.811, 23.272], [6.797, 3.927, 19.442], [10.414, 9.455, 19.412], [3.175, 0.439, 17.896], [1.623, 6.737, 18.482], [8.62, 1.667, 23.698], [3.37, 6.588, 21.886], [6.871, 6.587, 21.886], [8.619, 9.356, 23.646], [8.621, 5.475, 22.173], [8.64, 10.285, 20.091], [10.371, 6.59, 21.882], [1.619, 1.665, 23.696], [1.62, 1.566, 18.293], [10.268, 7.463, 19.393], [5.117, 2.867, 19.488], [10.363, 3.966, 19.626], [3.37, 8.062, 23.273], [5.12, 1.665, 23.698], [1.632, 0.033, 20.013], [8.732, 8.597, 17.696], [10.37, 1.339, 21.885], [1.622, 2.773, 19.877], [5.405, 7.02, 15.266], [5.121, 6.915, 23.698], [5.171, 6.815, 18.579], [6.869, 9.311, 21.689], [10.369, 4.062, 21.692], [2.848, 3.147, 17.668], [6.902, 9.632, 19.394], [8.769, 1.881, 17.559], [6.872, 8.06, 23.273], [1.574, 8.71, 18.232], [10.385, 5.421, 18.193], [5.116, 4.106, 23.647], [8.617, 4.107, 23.648], [1.629, 5.776, 16.479], [6.87, 1.338, 21.886], [5.176, 5.344, 20.072], [8.623, 6.915, 23.698], [5.12, 0.225, 22.173], [3.848, 4.125, 14.954], [6.708, 5.546, 17.905], [3.37, 4.061, 21.688], [3.461, 3.944, 19.544], [8.622, 6.671, 18.374], [1.619, 0.226, 22.171], [8.654, 2.756, 19.432], [5.12, 5.476, 22.174], [5.12, 9.356, 23.646], [8.619, 0.226, 22.173], [6.87, 4.06, 21.69], [3.416, 7.49, 19.411], [3.343, 9.517, 19.284], [1.618, 9.356, 23.644], [9.396, 0.204, 15.663], [8.551, 5.269, 19.99], [3.37, 9.31, 21.689], [10.37, 2.811, 23.274], [10.469, 4.614, 16.27], [1.619, 5.476, 22.174], [1.619, 6.915, 23.698], [5.009, 8.677, 17.699], [2.598, 3.065, 14.122], [5.611, 3.208, 13.019], [3.109, 4.586, 16.485], [7.354, 4.57, 16.258], [10.334, 0.58, 18.136], [3.612, 9.341, 14.94], [8.025, 9.675, 16.38], [5.098, 8.762, 15.77], [9.954, 2.665, 14.317], [7.087, 3.176, 17.479], [8.79, 5.791, 16.419], [9.275, 9.162, 13.559], [5.007, 1.514, 16.51], [3.174, 1.39, 14.478], [7.396, 0.385, 17.777], [8.871, 3.053, 15.79], [1.087, 3.081, 15.216], [0.099, 3.052, 17.689]]}, "structure_after_r2SCAN": {"cell_angstrom": [10.5, 10.5, 29.0], "elements": "O O Si O O O O O O O Si O O O Si Si O O Si Si O O Si Si O O Si O Si Si O Si Si Si Si Si O Si Si O Si O Si O O O O O Si O O O O O O Si O O O O O O O Si O O Si O O O O O Hf O O Hf O O O O O Hf Hf Hf O Hf O O O O Hf O O O Hf O O Hf Hf O O O O O O O Hf O O O Hf Hf Hf O O O O O O O O Hf O O O Hf Hf Hf O Hf O Hf O O Hf O O O O Hf Hf Hf O O Ga Tl Ga Ga O O Ga Ga Ga O O O Tl O O O O O", "tags": "010111010010110100001001011111000111000000000101000011110111110111111000211212212211112222212211112211211212211121122121221121121222211211221221111111111111111111", "positions_angstrom": [[8.918, 8.432, 8.48], [3.251, 10.409, 12.42], [9.775, 1.052, 7.247], [7.944, 10.254, 10.156], [8.926, 8.152, 11.102], [5.6, 0.376, 11.17], [4.837, 8.443, 8.078], [9.837, 6.701, 12.955], [6.283, 1.078, 8.694], [0.777, 1.049, 6.659], [6.457, 6.508, 14.016], [5.702, 6.305, 5.65], [0.117, 10.097, 10.55], [5.067, 6.558, 10.075], [7.134, 6.383, 6.522], [10.415, 10.442, 14.096], [3.78, 4.45, 5.395], [2.109, 9.531, 5.534], [1.842, 8.138, 6.376], [5.511, 2.351, 8.049], [7.11, 5.086, 14.49], [2.535, 3.349, 7.349], [4.111, 5.93, 6.046], [8.777, 3.313, 10.501], [6.579, 3.515, 7.826], [10.363, 1.278, 13.167], [0.42, 1.205, 10.091], [4.75, 8.398, 11.845], [8.91, 7.976, 12.71], [9.204, 9.265, 9.965], [4.159, 5.885, 7.67], [8.142, 3.76, 7.548], [2.794, 3.078, 8.918], [3.027, 10.406, 14.048], [2.296, 4.808, 11.324], [10.015, 5.214, 12.412], [8.94, 2.442, 6.947], [2.239, 0.499, 6.232], [9.228, 8.556, 6.89], [8.087, 7.658, 6.12], [5.133, 6.892, 8.513], [8.111, 5.044, 6.523], [3.501, 2.99, 6.084], [4.367, 2.756, 9.117], [4.866, 2.257, 6.574], [10.14, 2.462, 10.801], [2.849, 6.98, 5.727], [0.732, 5.196, 11.374], [3.508, 9.333, 8.408], [3.264, 0.193, 7.514], [6.653, 6.576, 8.065], [2.259, 8.384, 7.945], [7.48, 7.59, 13.351], [2.68, 3.566, 12.27], [3.12, 6.166, 11.699], [4.31, 9.875, 11.356], [0.204, 7.961, 6.432], [2.518, 4.41, 9.766], [7.483, 2.302, 10.691], [5.512, 6.081, 12.728], [6.893, 9.88, 15.132], [1.457, 10.036, 14.314], [8.663, 4.085, 9.059], [6.824, 0.872, 10.21], [3.521, 9.742, 9.945], [8.75, 4.462, 11.669], [4.598, 6.809, 11.603], [1.852, 1.829, 9.566], [10.368, 4.469, 13.791], [9.102, 10.183, 6.638], [2.8, 1.732, 5.302], [9.939, 0.973, 8.867], [10.894, 8.313, 23.056], [7.405, 7.832, 19.137], [5.642, 10.561, 19.801], [7.393, 3.065, 23.058], [2.185, 5.59, 19.78], [2.146, 4.358, 23.43], [3.893, 1.59, 21.668], [4.195, 5.701, 17.724], [10.892, 9.564, 21.472], [3.894, 3.064, 23.056], [7.286, 4.162, 19.279], [10.949, 9.699, 19.226], [3.685, 0.681, 17.696], [2.115, 6.975, 18.235], [9.144, 1.919, 23.482], [3.893, 6.84, 21.67], [7.395, 6.84, 21.67], [9.142, 9.608, 23.43], [9.144, 5.727, 21.957], [9.153, 10.509, 19.856], [10.894, 6.842, 21.666], [2.142, 1.917, 23.48], [2.116, 1.801, 18.073], [10.75, 7.72, 19.127], [5.591, 3.123, 19.316], [10.86, 4.218, 19.416], [3.894, 8.314, 23.057], [5.643, 1.918, 23.482], [2.151, 0.287, 19.797], [9.1, 8.752, 17.387], [10.893, 1.591, 21.669], [2.127, 3.019, 19.662], [5.725, 7.128, 15.323], [5.644, 7.168, 23.482], [5.668, 7.025, 18.324], [7.393, 9.563, 21.473], [10.893, 4.315, 21.476], [3.328, 3.382, 17.444], [7.39, 9.815, 19.225], [9.227, 2.052, 17.452], [7.395, 8.312, 23.057], [2.092, 8.949, 18.029], [10.892, 5.657, 17.96], [5.639, 4.358, 23.43], [9.14, 4.36, 23.432], [2.099, 5.949, 16.212], [7.394, 1.59, 21.67], [5.669, 5.607, 19.848], [9.146, 7.167, 23.482], [5.643, 0.477, 21.957], [4.19, 4.2, 14.689], [7.209, 5.735, 17.706], [3.893, 4.314, 21.472], [3.945, 4.191, 19.329], [9.103, 6.882, 18.132], [2.142, 0.478, 21.955], [9.148, 2.983, 19.291], [5.643, 5.728, 21.958], [5.643, 9.608, 23.43], [9.142, 0.479, 21.957], [7.393, 4.313, 21.474], [3.917, 7.709, 19.176], [3.869, 9.738, 19.078], [2.142, 9.608, 23.428], [9.685, 0.41, 15.485], [9.07, 5.516, 19.779], [3.894, 9.562, 21.473], [10.894, 3.064, 23.058], [10.944, 4.78, 16.066], [2.143, 5.728, 21.958], [2.142, 7.167, 23.482], [5.5, 8.953, 17.557], [2.916, 3.073, 14.002], [5.982, 3.274, 13.055], [3.598, 4.805, 16.24], [7.833, 4.69, 16.115], [10.846, 0.773, 17.904], [3.901, 9.33, 14.828], [8.316, 9.886, 16.187], [5.447, 8.946, 15.64], [10.347, 2.685, 14.239], [7.539, 3.34, 17.369], [9.254, 5.921, 16.203], [9.538, 9.236, 13.481], [5.474, 1.746, 16.366], [3.45, 1.405, 14.461], [7.813, 0.58, 17.609], [9.251, 3.177, 15.66], [1.453, 3.13, 15.136], [0.537, 3.268, 17.53]]}, "run_times": ["melt and quench of 2 cells with the learned potential PET-MAD, 64 runs (162 atoms): 3,101 to 7,456 s each on 4 vCPUs (AMD EPYC, Intel Xeon).", "r²SCAN relaxation, 126 runs (162 atoms): 112 to 1,014 s each on 16 vCPUs (AMD EPYC, Intel Xeon).", "HSE06 single point, 4 runs (162 atoms): 435 to 557 s each on 16 vCPUs (AMD EPYC)."]}